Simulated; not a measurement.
{"formula": "Nd2CuGe2O8", "space_group": "Cm", "property": "electric field gradients and quadrupole couplings", "method": {"name": "r²SCAN+U (U = 3 eV on Cu)", "program": "our DFT code", "known_error": "In our tests on 74 crystals, none a known magnet or with a U, 83 quadrupole couplings lay typically 10% from the measured ones, but small ones can be far off, and in four salts with nearly degenerate d orbitals Fe's Mössbauer splittings were mostly 1.6 to 3 times too large."}, "notes": ["The gradients are for atoms at rest. Vzz is the tensor's principal value of largest size. A coupling is the size of eQVzz/h, for the isotope's tabulated quadrupole moment Q (Stone, IAEA, INDC(NDS)-0833, 2021). A site's number counts its element's sites in the structure's order.", "The gradients are those of the magnetic state, whose order, uneven filling of the orbitals or slight distortion can give a site a gradient or an asymmetry that the structure's symmetry forbids. Where it makes a site's atoms differ, the largest is given. An NQR line leaves out the hyperfine field of that order, which would split it.", "Any hyperfine field from the 4f moments of Nd is left out.", "The remaining notes are on the crystal's structure and ground state.", "Nd is calculated as trivalent, with its 4f electrons held in the core, so their moment and levels are left out. Its PAW file is pslibrary's, regenerated with an added f projector that was set by agreement with VASP.", "In our tests on ten oxides and oxychlorides of divalent Cu, the gap in r²SCAN with a U missed measured ones by 0.4 eV on average, and was from 1.0 too narrow to 0.4 too wide.", "r²SCAN+U can choose the wrong magnetic order, or give one to a crystal that really has none."], "caution": "Some of these results are doubtful; see the notes after them.", "structure": {"cell": {"a": 9.809, "b": 15.372, "c": 5.167, "beta": 120.83}, "sites": [["Nd", "4b", 0, 0.1201, 0], ["Nd", "4b", 0.0018, 0.3791, 0.484], ["Cu", "4b", 0.2086, 0.293, 0.1833], ["Ge", "2a", 0.2449, 0, 0.7819], ["Ge", "2a", 0.739, 0, 0.186], ["Ge", "4b", 0.2589, 0.2105, 0.733], ["O", "2a", 0.0767, 0, 0.8188], ["O", "2a", 0.4094, 0, 0.1481], ["O", "2a", 0.58, 0, 0.8085], ["O", "2a", 0.91, 0, 0.1547], ["O", "4b", 0.0961, 0.2408, 0.3718], ["O", "4b", 0.2325, 0.4065, 0.3815], ["O", "4b", 0.2437, 0.0924, 0.5706], ["O", "4b", 0.2476, 0.1726, 0.0494], ["O", "4b", 0.2536, 0.3254, 0.8842], ["O", "4b", 0.4388, 0.2318, 0.7461]], "relaxed_in": "r²SCAN+U (U = 3 eV on Cu)", "starting_structure": "a calculated one from the Materials Project"}, "values": {"sites": {"Nd1": {"Vzz_1e21_V_per_m2": null}, "Nd2": {"Vzz_1e21_V_per_m2": null}, "Cu": {"Vzz_1e21_V_per_m2": -12.9, "asymmetry": 0.18, "Vzz_axis": "at 83° to its shortest bond (to O)", "isotope": "63Cu", "quadrupole_coupling_size_MHz": 68.7, "highest_NQR_line_MHz": 34.6}, "Ge1": {"Vzz_1e21_V_per_m2": 3.29, "asymmetry": 0.38, "isotope": "73Ge", "quadrupole_coupling_size_MHz": 15.6, "highest_NQR_line_MHz": 2.57}, "Ge2": {"Vzz_1e21_V_per_m2": -1.44, "asymmetry": 0.95, "isotope": "73Ge", "quadrupole_coupling_size_MHz": 6.81, "highest_NQR_line_MHz": 1.05}, "Ge3": {"Vzz_1e21_V_per_m2": 8.37, "asymmetry": 0.38, "isotope": "73Ge", "quadrupole_coupling_size_MHz": 39.7, "highest_NQR_line_MHz": 6.53}, "O1": {"Vzz_1e21_V_per_m2": 8.87, "asymmetry": 0.21, "isotope": "17O", "quadrupole_coupling_size_MHz": 5.49, "highest_NQR_line_MHz": 1.63}, "O2": {"Vzz_1e21_V_per_m2": 9.3, "asymmetry": 0.22, "isotope": "17O", "quadrupole_coupling_size_MHz": 5.76, "highest_NQR_line_MHz": 1.71}, "O3": {"Vzz_1e21_V_per_m2": 8.45, "asymmetry": 0.28, "isotope": "17O", "quadrupole_coupling_size_MHz": 5.23, "highest_NQR_line_MHz": 1.55}, "O4": {"Vzz_1e21_V_per_m2": 8.7, "asymmetry": 0.21, "isotope": "17O", "quadrupole_coupling_size_MHz": 5.38, "highest_NQR_line_MHz": 1.6}, "O5": {"Vzz_1e21_V_per_m2": -6.6, "asymmetry": 0.9, "isotope": "17O", "quadrupole_coupling_size_MHz": 4.09, "highest_NQR_line_MHz": 1.1}, "O6": {"Vzz_1e21_V_per_m2": 8.06, "asymmetry": 0.61, "isotope": "17O", "quadrupole_coupling_size_MHz": 4.99, "highest_NQR_line_MHz": 1.41}, "O7": {"Vzz_1e21_V_per_m2": 8.3, "asymmetry": 0.73, "isotope": "17O", "quadrupole_coupling_size_MHz": 5.14, "highest_NQR_line_MHz": 1.42}, "O8": {"Vzz_1e21_V_per_m2": 7.57, "asymmetry": 0.29, "isotope": "17O", "quadrupole_coupling_size_MHz": 4.68, "highest_NQR_line_MHz": 1.38}, "O9": {"Vzz_1e21_V_per_m2": 4.69, "asymmetry": 0.95, "isotope": "17O", "quadrupole_coupling_size_MHz": 2.9, "highest_NQR_line_MHz": 0.774}, "O10": {"Vzz_1e21_V_per_m2": 7.8, "asymmetry": 0.23, "isotope": "17O", "quadrupole_coupling_size_MHz": 4.83, "highest_NQR_line_MHz": 1.43}}}, "ground_state": {"method": "r²SCAN+U", "program": "our DFT code", "energy_above_hull_meV_per_atom": 0, "magnetic_order_without_4f_moments": "antiferromagnetic"}, "notes_on_the_results": {"notes": ["In 10²¹ V/m², Vzz comes out as +25.0 (asymmetry 0.24) at Nd1 and +16.6 (asymmetry 0.63) at Nd2. That isn't given as a value, since the 4f electrons are frozen as a round shell, which leaves out their own gradient.", "By Löwdin's projections, Cu's d orbitals hold 9.30 electrons, and dxy + dx²−y² − (dxz + dyz)/2 − dz² is −0.61, with z along the axis of Vzz. These counts move charge from anions to cations, so they compare only between sites with like neighbours, and to about 0.03 electron. A positive imbalance makes Vzz more positive, but uneven p orbitals, which aren't counted, often outweigh it.", "Where the asymmetry is near 1, Vzz's sign and axis say little.", "The remaining notes are on the crystal's structure and ground state.", "The electrons with a U may settle in several states, and this is the lowest that a search found in this cell."]}, "run_times": {"this_property": ["Our DFT code, r²SCAN+U single point with electric field gradients (26 atoms, 112 k-points, spin-polarised): 1.9 min on 16 vCPUs (AMD EPYC).", "Our DFT code, r²SCAN+U single point (26 atoms, 112 k-points, spin-polarised): 2.2 min on 16 vCPUs (AMD EPYC).", "Together these used 65 vCPU-minutes."]}}